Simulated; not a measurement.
{"formula": "Sc3RhPt2Ga3", "space_group": "P-62m", "property": "Bader charges", "method": {"name": "r²SCAN, with Bader's analysis of the density", "program": "our DFT code", "known_error": "In our tests on over 100 crystals, our DFT code's and VASP's mean charges of an element differed by 0.01 e in the median, and by about 0.3 e at most, in perchlorates, where our DFT code's match a calculation with all the electrons."}, "notes": ["A Bader charge is not an oxidation state: in a salt it's usually smaller, and in an alloy it also counts how the atoms share the space.", "Our own script averages the atoms' charges, and gives any maximum of the density on a bond between two like atoms of a non-metal or metalloid to those atoms.", "Electrons between the atoms, as in an electride, count as an atom's unless the density has a maximum there.", "The values leave out spin–orbit coupling."], "values": {"mean_charges_e": {"Sc": 1.63, "Rh": -1.21, "Pt": -1.82, "Ga": -0.02}, "mean_basin_volumes_Å3": {"Sc": 10.5, "Rh": 20.8, "Pt": 25.5, "Ga": 16.5}}, "structure": {"cell": {"a": 7.278, "c": 3.327}, "sites": [["Sc", "3f", 0.392, 0, 0], ["Rh", "1a", 0, 0, 0], ["Pt", "2d", "1/3", "2/3", 0.5], ["Ga", "3g", 0.7275, 0, 0.5]], "relaxed_in": "r²SCAN", "starting_structure": "a calculated one from the Open Quantum Materials Database"}, "ground_state": {"method": "r²SCAN", "program": "our DFT code", "energy_above_hull_meV_per_atom": 0, "magnetic_order": "none"}, "run_times": {"this_property": ["Our DFT code, r²SCAN single point with Bader charges (9 atoms, 735 k-points): 32 s on 4 vCPUs (AMD EPYC)."]}}